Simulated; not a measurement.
{"formula": "Co3ZnAl4", "space_group": "P4/mmm", "property": "optical response and colour of a metal", "method": {"name": "r²SCAN", "program": "dft", "known_error": "In our tests on 21 metals, its reflectance near 633 nm missed the measured one by 4 percentage points in the median, but by 19 to 28 in copper, TiN and AuAl₂, and in an earlier test by 38 in VN."}, "notes": ["The spectrum is that of independent particles, without local fields or spin–orbit coupling. The free electrons' damping isn't calculated, but taken as 0.1 eV. The transitions between bands are smeared by 0.1 eV, and their lifetimes, which would smooth peaks and dips, are left out.", "A reflectance is a flat surface's at normal incidence, and the colour is that of its mirror reflection in daylight. They and ε are means over polarisations. The film is free-standing and has that mean ε, and the sunlight is AM1.5G. The sphere is far smaller than the wavelength, and a value for a range is a mean over photon energy.", "These are the figures of the magnetic order that is given, and can change much with that order. The plasma energy and colour can be far off if the moments are false.", "The lowest plasmon is taken as the first energy at which ε₁ rises through zero with an ε₂ under 2, or under 5 if that zero is sharp. The strongest peak of energy loss can lie far higher. Over 8 eV ε₁ often grazes zero, so the plasmon can be many eV wide, and another zero could have counted. Its energy hasn't been tested against measurement.", "The remaining notes are on the crystal's structure and ground state.", "r²SCAN puts the magnetic metals Cr, Fe and Co too low in energy beside many of their compounds, so one that has been made can seem unstable, most of all where that element is among its competing phases.", "r²SCAN can give a metal moments that are too large, or that the real one lacks, and can choose the wrong order."], "structure": {"cell": {"a": 2.894, "c": 11.676}, "sites": [["Co", "1a", 0, 0, 0], ["Co", "2g", 0, 0, 0.2422], ["Zn", "1b", 0, 0, 0.5], ["Al", "2h", 0.5, 0.5, 0.1183], ["Al", "2h", 0.5, 0.5, 0.352]], "relaxed_in": "r²SCAN", "starting_structure": "a calculated one from the Alexandria database"}, "values": {"unscreened_plasma_energy_of_free_electrons_eV": 3.76, "least_unscreened_plasma_energy_over_polarisations_eV": 1.96, "polarisation_of_plasmon_and_onset": "across c", "lowest_plasmon_eV": 19.06, "interband_onset_eV": null, "reflectance_percent": {"450 nm": 48, "550 nm": 54, "633 nm": 51, "650 nm": 52}, "permittivity_at_633_nm": {"ε1": 2.6, "ε2": 19}, "interband_ε2": {"0.5 eV": 54, "0.75 eV": 38, "1 eV": 36, "1.25 eV": 37, "1.5 eV": 27, "2 eV": 20, "3 eV": 13, "5 eV": 12}, "colour_CIELAB": {"L*": 78, "a*": -4, "b*": 5, "C*": 6}, "sunlight_absorbed_by_an_opaque_piece_percent": 42, "daylight_through_a_10_nm_film_percent": 22, "width_of_hyperbolic_range_eV": 0.0, "absorption_of_a_small_sphere_in_water_um2_per_um3": {"400 to 700 nm": 16, "700 to 1350 nm": 4.8}, "mean_interband_ε2_from_800_to_2500_nm": 37}, "ground_state": {"method": "r²SCAN", "program": "dft", "energy_above_hull_meV_per_atom": 44, "magnetic_order": "antiferromagnetic"}, "notes_on_the_results": {"notes": ["The free electrons' plasma energy is 3.76 eV (4.4 across c and 2.0 along c). The plasmon is given for light polarised across c, where the crystal conducts best. That polarisation's ε₁ first rises through zero at 1.95 eV, but with an ε₂ of 17 that is too damped to count as a plasmon. The lowest zero that is sharp, or has little loss, is the plasmon at 19.06 eV.", "Up to 8 eV, the mean ε₂ of the transitions between bands has a local peak of 13 at 4.8 eV. For light polarised across c, the ε₂ of the transitions between bands is already over 1 at 0.3 eV, the lowest energy that is looked at, so no onset is given. A clear window, in which it stays under 1 just above the plasmon, is looked for only where the plasmon lies under 5 eV.", "At 633 nm, depending on the polarisation, it reflects 51% across c and 53% along c, a contrast of 3 points by the unrounded values.", "The absorption of a small sphere of it in water has no strong, clear peak between 0.5 and 5 eV, but rises to 42 μm² per μm³ by 5 eV. The sphere's plasmon needs ε₁ near −3.5 and a small ε₂.", "From 0.54 eV to 1.95 eV, ε₁ is negative for one polarisation and positive for another, and that is the widest of several such stretches. But to count as hyperbolic it has to be larger in size than ε₂ in both, and no such range is 0.05 eV wide. Within that stretch it comes nearest at 0.73 eV, where ε is −18 + 47i across c and 13 + 34i along c."]}, "run_times": {"this_property": ["r²SCAN single point with independent-particle optics (16 atoms, 576 k-points, 288-point k-mesh for the optics, 170 bands, k·p interpolation between the k-points, spin-polarised): 99 s on 16 vCPUs (AMD EPYC)."]}}